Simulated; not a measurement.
{"step": "Ru(CH2CHCH2)2* + O* → Ru(CH2CHCH2)(CH2CHCH)* + OH*", "face": "Ru(0001)", "about": "Part of a network of reactions for the thermal atomic layer deposition of Ru on itself. The slab was cut from the crystal at rev-vdW-DF2's lattice (a = 2.711, c = 4.276 Å), and is 6.4 Å thick, with its lowest 50% of atoms held. In rev-vdW-DF2's tests of this slab with Cl, CO and an adatom, a finer k-mesh than the energies' moved an energy of adsorption by up to 0.01 eV (0.5%), a wider cell (where the site was the same) by 0.01 eV (0.6%), and more held layers by 0.07 eV (3.3%), where the percentages are of those energies' mean size.", "method": "Plane-wave PAW DFT in our DFT code. rev-vdW-DF2 made the structures and vibrations, from starts that learned potentials proposed, and r²SCAN+rVV10, optB88-vdW and RPBE are single points on those structures. optB88-vdW is close kin to rev-vdW-DF2, so their agreement shows little, and RPBE has no dispersion, so it binds large fragments too weakly. A star marks what is adsorbed. Each fragment is alone in its cell on a clean face, where a film that grows is crowded and rough. Energies are electronic, with no zero-point energy unless they say so. The slab is Ru64, with its lowest 32 atoms held, in a cell of 1.02 nm² by 25 Å, with a dipole correction. Its k-mesh is 2×2 shifted for structures and 3×3 shifted for energies, which are extrapolated from a Gaussian smearing of 0.2 eV. Each energy had a search for lower electronic states. rev-vdW-DF2's also tested for a magnet, and the other methods have spin only where it found one. Wavenumbers are with the slab held still, so by the reduced mass the stretch of a bond to one of its atoms is too low, by up to about half where that atom is much the lighter. Reactants and products are each at their lowest found, and apart, from runs that aren't among those timed here. Atoms count as bonded within 1.22 times the sum of their covalent radii plus 0.1 Å, and hollows of different stacking aren't told apart.", "search": "The learned potential PET-MAD began 18 scans and 40 guesses with the bonds half made, and refined the lowest, which it also tried at 24 other places. Another learned potential climbed from 32 copies of the lowest tops. A second search began from a low pose of Ru(CH2CHCH2)2* that DFT had relaxed. DFT tried 7 of the lowest paths, and a lower one may exist. Moves between sites and conformers are taken to be faster than the step. One calculator jumped between all these structures, which is the likely cause of any warning on its trajectory's energy.", "known_errors": ["Against 15 barriers of small molecules on Ru, Rh, Ir and NiAl, derived from measurements (three are those of functionals that match molecular beams, one of them RPBE), the mean absolute error was 0.41 eV (46% of the mean size) in rev-vdW-DF2, 0.50 (55%) in r²SCAN+rVV10, 0.35 (39%) in optB88-vdW and 0.16 (18%) in RPBE. On average rev-vdW-DF2 put the 7 from the gas 0.56 eV (77%) too low, the 5 splittings on the surface 0.29 eV (31%) too low and the 3 recombinations 0.28 eV (22%) too high. In rev-vdW-DF2, 29 differences between them of over 0.2 eV (0.87 on average) were 58% off, and 86% had the right sign. So rev-vdW-DF2 missed our pass mark (0.2 eV and 25%, with differences under 50% off and 85% right in sign). RPBE met it. Trends between faces are barely tested. No measured case had a halogen, a precursor or a large ligand, or was on Mo or a silicide.", "In all 26 whole reactions that were checked against tabulated enthalpies (of metal halides, carbonyls and RuO₄), all four methods put the way from the gaseous precursor to the film too far uphill, by a mean 1.6 to 1.9 eV a molecule (47% to 57% of the mean size). Their spread doesn't show this error, and how it's shared among the steps is unknown.", "A random 162 steps were searched again on PET-MAD alone, about three times as hard and from another seed. In rev-vdW-DF2 its top was over 0.1 eV lower (about 14% of a typical barrier) in 24, and that much higher in 11. Only 10 of the lower ones were converged saddles that lead to the products, and those were at most 0.5 eV lower.", "As a test of the program alone, VASP made r²SCAN+rVV10 single points on the same structures for 1099 steps of smaller fragments without spin. Its barriers differed from our DFT code's by a mean 0.004 eV (0.6% of their mean size), and by at most 0.03."], "outcome": "The top is a saddle that was converged on DFT's forces, with a negative curvature along its mode. DFT relaxations from its two sides gave the structures before and after it. Those could stop at 0.05 eV/Å, so either may be a shelf and no true minimum.", "top_above_the_reactants_eV": {"rev-vdW-DF2": 1.6, "r²SCAN+rVV10": 1.76, "optB88-vdW": 1.6, "RPBE": 1.39, "range": "0.37 eV, 23% of their mean size (0.16 eV without RPBE)"}, "reaction_energy_eV": {"rev-vdW-DF2": 0.17, "r²SCAN+rVV10": 0.22, "optB88-vdW": 0.15, "RPBE": 0.14, "range": "0.08 eV, 47% of their mean size (0.07 eV without RPBE)", "signs": "agree"}, "rates": {"about": "By transition-state theory, at kT/h over the highest in free energy of the top and the two sides, with no tunnelling, diffusion or count of equivalent paths. Where two fragments meet, a constant is per site, and is to be multiplied by both coverages. The adsorbate's atoms vibrate harmonically on a rigid slab, with imaginary modes and those under 50 cm⁻¹ raised to that, which understates the entropy of what is loosely bound.", "°C": [200, 300, 400], "forward": {"rev-vdW-DF2_zero_point_change_to_the_top_eV": -0.1, "rev-vdW-DF2_prefactor_over_the_top_at_300_°C_per_s": "8.4e+12", "log10_rate_constant_per_s": {"rev-vdW-DF2": [-3.2, -0.3, 1.7], "r²SCAN+rVV10": [-4.9, -1.7, 0.5], "optB88-vdW": [-3.2, -0.3, 1.7], "RPBE": [-0.9, 1.6, 3.3], "range": [4.0, 3.3, 2.8], "range_without_RPBE": [1.7, 1.4, 1.2]}}, "backward": {"rev-vdW-DF2_zero_point_change_to_the_top_eV": -0.08, "rev-vdW-DF2_prefactor_over_the_top_at_300_°C_per_s": "3.7e+12", "log10_rate_constant_per_s": {"rev-vdW-DF2": [-1.9, 0.6, 2.4], "r²SCAN+rVV10": [-3.0, -0.3, 1.6], "optB88-vdW": [-2.1, 0.5, 2.3], "RPBE": [0.1, 2.3, 3.8], "range": [3.1, 2.6, 2.2], "range_without_RPBE": [1.1, 0.9, 0.8]}}}, "in_rev-vdW-DF2": {"apart": {"Ru(CH2CHCH2)2*": "Ru to 4 Ru; C to 3 Ru; C to 1 Ru (×4)", "O*": "O to 3 Ru", "Ru(CH2CHCH2)(CH2CHCH)*": "Ru to 4 Ru; C to 3 Ru; H to 1 Ru; C to 1 Ru (×4)", "OH*": "O to 3 Ru"}, "along_the_path": {"before": {"eV_against_the_top_on_the_structures_mesh": -1.1, "parting_C15–H16_Å": 1.09, "forming_H16–O18_Å": 2.45, "bonded": "Ru to 3 Ru; C to 3 Ru; H to 1 Ru; C to 1 Ru; O to 3 Ru"}, "top": {"eV_against_the_top_on_the_structures_mesh": 0.0, "parting_C15–H16_Å": 1.43, "forming_H16–O18_Å": 1.21, "bonded": "Ru to 3 Ru; C to 3 Ru; H to 1 Ru (×2); C to 1 Ru (×2); O to 3 Ru"}, "after": {"eV_against_the_top_on_the_structures_mesh": -0.58, "parting_C15–H16_Å": 2.68, "forming_H16–O18_Å": 0.98, "bonded": "Ru to 3 Ru; C to 3 Ru; H to 1 Ru; C to 2 Ru; O to 3 Ru"}}, "at_the_top": {"bonds_to_the_slab_Å": {"Ru1–Ru(s)": [2.37, 2.66, 2.77], "C2–Ru(s)": [2.18, 2.33, 2.4], "H3–Ru(s)": [1.99], "C5–Ru(s)": [2.45], "C15–Ru(s)": [2.26], "H16–Ru(s)": [2.0], "O18–Ru(s)": [2.05, 2.06, 2.21]}, "own_bonds_Å": {"C2–H3": 1.15, "Ru1–C5": 2.33, "C2–C5": 1.48, "Ru1–C7": 2.12, "C5–C7": 1.44, "Ru1–C10": 2.25, "Ru1–C13": 2.17, "C10–C13": 1.4, "Ru1–C15": 2.19, "C13–C15": 1.45, "H16–O18": 1.21}, "bader_charge_e": -1.06, "bader_charges_e": {"Ru1": 0.4, "C2": -0.29, "C5": -0.12, "C7": -0.14, "C10": -0.11, "C13": -0.09, "C15": -0.43, "O18": -0.96}, "work_function_eV": {"clean": 5.3, "with_it": 4.08}, "d_band_centre_of_the_bonded_atoms_when_clean_eV": -1.46, "largest_move_of_a_slab_atom_Å": 0.18, "wavenumbers_cm-1": "1353i 73 92 96 135 151 173 211 224 228 295 305 327 330 392 401 429 452 503 518 527 682 706 723 767 864 873 881 907 919 940 1025 1027 1095 1115 1156 1185 1188 1213 1245 1294 1347 1370 1425 1462 2438 2604 2949 2963 2987 3005 3012 3064 3093", "structure_Å": "Ru1 0.00 0.00 2.01; C2 3.14 -1.45 1.75; H3 4.19 -1.03 1.95; H4 3.17 -2.54 2.05; C5 2.16 -0.68 2.55; H6 2.55 0.28 2.89; C7 1.09 -1.27 3.31; H8 0.94 -0.91 4.33; H9 0.89 -2.34 3.18; C10 -1.79 -0.64 3.21; H11 -2.49 -0.97 2.44; H12 -1.65 -1.35 4.04; C13 -1.50 0.71 3.41; H14 -1.13 1.06 4.38; C15 -1.44 1.63 2.29; H16 -2.79 2.01 2.00; H17 -0.99 2.60 2.56; O18 -3.75 2.45 1.41; Ru(s) 0.49 1.69 0.01; Ru(s) 1.87 -0.76 0.12; Ru(s) -0.96 -0.83 0.01; Ru(s) 3.16 -3.11 0.02; Ru(s) 4.52 -0.75 0.01; Ru(s) -2.16 1.57 0.15; Ru(s) -5.02 1.58 0.06; Ru(s) -3.62 4.00 0.05"}}, "run_times": ["a search for a fragment's poses with the learned potential PET-MAD (81 atoms): 751 s on 16 vCPUs (AMD EPYC).", "a search for a step's saddles with the learned potential PET-MAD, 2 runs (82 atoms): 630 to 1,700 s each on 16 vCPUs (AMD EPYC).", "rev-vdW-DF2 search for a saddle and its ends in our DFT code, with the learned potential PET-MAD choosing the steps, 3 runs (82 atoms): 626 to 9,917 s each on 16 vCPUs (AMD EPYC, Intel Xeon).", "rev-vdW-DF2 relaxation of a slab in our DFT code (64 atoms): 29 s on 16 vCPUs (AMD EPYC).", "rev-vdW-DF2 single point on a slab in our DFT code, with a search for lower electronic states, 3 runs (64 to 82 atoms): 18 to 319 s each on 16 vCPUs (AMD EPYC).", "r²SCAN+rVV10 single point on a slab in our DFT code, with a search for lower electronic states, 2 runs (64 to 82 atoms): 115 to 208 s each on 16 vCPUs (AMD EPYC).", "optB88-vdW single point on a slab in our DFT code, with a search for lower electronic states, 2 runs (64 to 82 atoms): 35 to 85 s each on 16 vCPUs (AMD EPYC, Intel Xeon).", "RPBE single point on a slab in our DFT code, with a search for lower electronic states, 2 runs (64 to 82 atoms): 31 to 95 s each on 16 vCPUs (AMD EPYC, Intel Xeon).", "searches for saddles and their ends with a learned potential, and not DFT (82 atoms): 19 s on one shared H100.", "rev-vdW-DF2 force constants of an adsorbate by finite differences in our DFT code, 3 runs (82 atoms): 1,042 to 1,847 s each on 16 vCPUs (Intel Xeon)."]}